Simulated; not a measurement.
{"material": "amorphous Al₅₉Si₃₃La₈ oxide", "family": "silicate glasses and oxynitrides", "design": {"base": "Al", "second": "La", "second_percent": 8, "third": "Si", "third_percent": 33, "fourth": null, "fourth_percent": 0, "nitrogen": 0}, "nominal_atomic_percent": {"Al": 22.14, "La": 3.0, "O": 62.48, "Si": 12.38}, "method": "One cell of this glass, which learned potentials quenched from the melt and DFT then relaxed. One cell's values scatter about the glass's. Springs kept the hot anions from pairing. So fast a quench leaves more disorder than a real glass has, and the composition may really crystallise or unmix. VASP then calculated the cells in r²SCAN+rVV10 at one k-point, without spin. A cell counts as relaxed if no force is over 0.15 eV/Å. A learned potential proposes how the ions follow a strain or a field, and directions in which it slides are pinned. That can leave one cell's modulus a fifth too high. The moduli are Voigt's averages, an upper bound. Neighbours are counted within 1.32 times the cation's usual distance to its three nearest anions, and their means are over the cations. The mean bond length averages each kind of bond's median. The formation energy is from the elements' crystals and molecules, whose runs had their own cutoff and k-meshes, with no correction. ε∞ and the Born charges are plain r²SCAN's. The spectrum is VASP's r²SCAN+U, with a U of 3 eV on La's 4f shell, in Dudarev's form. It is of independent electrons on a 2×2×2 mesh, with the empty bands raised by HSE06's shift from r²SCAN+U's levels. Tauc's line is fitted where α is 30,000 to 200,000 per cm, and no gap is given where it ends well below the cells' lowest transitions. The index is at 633 nm, from ε∞ in a finite field, with that spectrum's dispersion.", "check_against_measurements": {"summary": "Against measurements on dense films and bulk glasses of oxides and oxynitrides, this method's mean error, and its root-mean-square error in a change, were: density 1% low and 5% (45 cases); Young's modulus 18% low and 21% (29 cases); index 1% high and 3% (34 cases); dielectric constant κ 3% low and 37% (76 cases); Tauc gap 13% low and 23% (31 cases, and 1 with no value). Over amorphous materials of all sorts, they were 1% high and 2% for 50 bond lengths, and 1% high and 13% for 53 coordination numbers. No formation energy or thermal conductivity was compared. Those cases had no U on La, so the Tauc gap and the index with it haven't been compared with measurements.", "properties": {"density": {"bar": "met", "least_change_taken_as_resolved": "12%"}, "Young's modulus": {"bar": "missed, with an error in a change of 21% (23% among films), against a bar of 11% and 64% for predicting no change", "least_change_taken_as_resolved": "26%"}, "refractive index": {"bar": "missed, with an error in a change of 4.1% among films, against a bar of 3.5% and 19% for predicting no change", "least_change_taken_as_resolved": "7%"}, "dielectric constant κ": {"bar": "missed, with an error in a change of 37% (45% among films), against a bar of 15% and 90% for predicting no change", "least_change_taken_as_resolved": "45%"}, "Tauc gap": {"bar": "missed, with an error in a change of 23%, against a bar of 9% and 39% for predicting no change", "least_change_taken_as_resolved": "26%"}, "mean bond length": {"bar": "missed, with an error in a change of 2.7% among films, against a bar of 2% and 22% for predicting no change", "least_change_taken_as_resolved": "4%"}, "mean coordination number": {"bar": "missed, with an error in a change of 13% (15% among films), against a bar of 10% and 69% for predicting no change", "least_change_taken_as_resolved": "17%"}}}, "atoms_in_the_cell": {"Al": 23, "La": 3, "O": 63, "Si": 12}, "density_g_per_cm3": 3.34, "youngs_modulus_gpa": 135.13, "mean_coordination": 4.658, "mean_bond_length_angstrom": 1.867, "formation_energy_ev_per_atom": -3.174, "static_dielectric_constant": 9.151, "refractive_index": 1.67, "tauc_gap_ev": 6.008, "bulk_modulus_gpa": 86.214, "shear_modulus_gpa": 54.542, "electronic_dielectric_constant": 2.748, "hse06_gap_between_levels_at_gamma_ev": 5.51, "failures": [], "structure_from_the_learned_potential": {"cubic_cell_side_angstrom": 10.579, "positions_angstrom": {"Al": [[4.78, 3.552, 2.01], [10.394, 7.108, 4.426], [0.634, 6.499, 1.379], [1.903, 2.842, 8.01], [8.851, 5.354, 2.178], [7.395, 2.914, 2.882], [7.225, 3.477, 7.967], [8.323, 10.413, 1.533], [3.829, 6.472, 7.881], [8.273, 7.378, 0.195], [6.142, 5.894, 3.459], [1.8, 3.501, 2.167], [10.336, 0.13, 7.676], [0.874, 9.636, 1.118], [2.56, 10.125, 9.231], [0.871, 10.121, 4.328], [4.894, 9.459, 7.738], [5.736, 7.714, 5.67], [2.568, 3.556, 5.34], [5.583, 0.758, 0.844], [0.904, 5.898, 7.03], [2.106, 4.926, 9.891], [8.57, 0.504, 4.545]], "La": [[9.85, 3.371, 5.108], [4.245, 7.956, 0.576], [5.069, 10.431, 3.881]], "O": [[2.418, 6.935, 6.799], [3.13, 3.566, 9.288], [2.394, 9.899, 0.383], [0.784, 9.437, 8.693], [8.579, 10.401, 6.262], [0.603, 8.01, 0.289], [8.453, 1.696, 1.848], [1.203, 8.238, 4.921], [7.702, 6.547, 2.952], [6.631, 3.804, 6.385], [3.99, 8.323, 5.021], [5.833, 9.917, 6.136], [8.989, 3.68, 7.716], [9.154, 8.294, 4.193], [3.319, 4.474, 2.627], [2.683, 6.137, 4.42], [4.756, 1.455, 10.095], [7.663, 1.971, 4.429], [0.897, 10.482, 6.321], [9.475, 6.193, 0.729], [6.984, 1.835, 8.494], [9.026, 8.15, 9.401], [3.294, 10.261, 7.317], [4.176, 9.324, 9.323], [5.071, 9.901, 1.698], [7.754, 10.134, 3.252], [0.752, 3.994, 9.037], [0.506, 2.453, 1.67], [0.48, 6.675, 8.541], [8.83, 4.004, 3.3], [7.166, 0.227, 0.127], [2.583, 2.05, 6.499], [0.223, 1.912, 7.839], [0.798, 9.458, 2.767], [6.344, 8.271, 3.985], [6.647, 6.674, 0.153], [2.37, 6.994, 1.923], [4.936, 7.726, 7.359], [10.368, 5.917, 5.711], [9.448, 2.522, 10.153], [7.392, 7.935, 6.42], [4.433, 5.002, 7.274], [4.748, 6.616, 2.65], [10.481, 6.138, 2.96], [8.156, 8.59, 1.551], [2.298, 1.355, 9.262], [1.386, 4.895, 0.906], [1.467, 3.367, 3.997], [6.055, 4.171, 3.172], [9.999, 0.155, 0.818], [3.153, 2.571, 1.209], [6.823, 4.601, 9.169], [5.691, 5.959, 5.186], [2.656, 0.181, 4.623], [5.093, 4.526, 0.589], [3.1, 6.328, 9.472], [7.65, 4.369, 1.158], [6.745, 9.796, 8.312], [10.238, 0.873, 4.346], [5.743, 1.958, 2.153], [4.265, 3.636, 5.101], [9.048, 0.206, 8.806], [1.65, 4.26, 6.746]], "Si": [[9.838, 1.828, 0.99], [7.843, 8.281, 3.248], [3.254, 6.064, 2.9], [7.523, 0.486, 9.096], [10.019, 3.067, 8.764], [6.564, 4.991, 0.1], [2.426, 0.462, 6.199], [5.272, 4.529, 5.995], [2.628, 7.53, 5.278], [7.339, 9.469, 6.752], [3.372, 2.218, 10.207], [0.045, 8.028, 9.295]]}}, "structure_relaxed_by_dft": {"cubic_cell_side_angstrom": 10.58, "positions_angstrom": {"Al": [[4.785, 3.549, 2.013], [10.394, 7.116, 4.427], [0.63, 6.5, 1.374], [1.902, 2.844, 8.012], [8.855, 5.359, 2.18], [7.4, 2.918, 2.877], [7.233, 3.491, 7.965], [8.307, 10.412, 1.53], [3.827, 6.484, 7.889], [8.263, 7.377, 0.192], [6.144, 5.896, 3.458], [1.795, 3.499, 2.174], [10.339, 0.131, 7.671], [0.879, 9.645, 1.116], [2.561, 10.128, 9.221], [0.892, 10.118, 4.326], [4.894, 9.462, 7.74], [5.737, 7.707, 5.675], [2.553, 3.567, 5.347], [5.584, 0.759, 0.841], [0.891, 5.902, 7.032], [2.112, 4.917, 9.906], [8.579, 0.494, 4.536]], "La": [[9.828, 3.367, 5.122], [4.213, 7.971, 0.589], [5.06, 10.405, 3.882]], "O": [[2.415, 6.928, 6.804], [3.132, 3.564, 9.283], [2.391, 9.921, 0.372], [0.785, 9.439, 8.689], [8.587, 10.4, 6.259], [0.605, 8.015, 0.291], [8.447, 1.696, 1.85], [1.199, 8.243, 4.933], [7.707, 6.547, 2.958], [6.625, 3.795, 6.385], [3.992, 8.321, 5.021], [5.841, 9.912, 6.136], [8.995, 3.678, 7.712], [9.164, 8.311, 4.187], [3.32, 4.462, 2.626], [2.68, 6.134, 4.422], [4.755, 1.441, 10.088], [7.687, 1.973, 4.426], [0.903, 10.49, 6.319], [9.471, 6.198, 0.724], [6.99, 1.852, 8.5], [9.019, 8.162, 9.409], [3.304, 10.276, 7.321], [4.163, 9.302, 9.317], [5.086, 9.897, 1.691], [7.745, 10.131, 3.252], [0.756, 3.996, 9.044], [0.517, 2.439, 1.666], [0.464, 6.683, 8.537], [8.836, 4.008, 3.299], [7.166, 0.235, 0.125], [2.574, 2.062, 6.498], [0.225, 1.914, 7.839], [0.887, 9.45, 2.765], [6.345, 8.26, 3.989], [6.636, 6.673, 0.169], [2.362, 6.983, 1.924], [4.932, 7.73, 7.352], [10.362, 5.926, 5.709], [9.451, 2.519, 10.159], [7.39, 7.926, 6.432], [4.437, 5.015, 7.284], [4.747, 6.607, 2.651], [10.474, 6.162, 2.954], [8.15, 8.589, 1.551], [2.295, 1.356, 9.251], [1.381, 4.888, 0.914], [1.458, 3.375, 4.0], [6.059, 4.17, 3.172], [9.994, 0.144, 0.834], [3.149, 2.566, 1.206], [6.851, 4.627, 9.163], [5.695, 5.956, 5.185], [2.673, 0.192, 4.626], [5.1, 4.492, 0.575], [3.093, 6.324, 9.477], [7.654, 4.372, 1.162], [6.743, 9.81, 8.313], [10.248, 0.849, 4.327], [5.745, 1.96, 2.149], [4.249, 3.651, 5.106], [9.055, 0.208, 8.806], [1.636, 4.267, 6.747]], "Si": [[9.837, 1.824, 0.998], [7.842, 8.282, 3.247], [3.252, 6.053, 2.901], [7.529, 0.497, 9.096], [10.022, 3.068, 8.77], [6.565, 4.99, 0.097], [2.432, 0.47, 6.202], [5.269, 4.535, 6.001], [2.626, 7.53, 5.284], [7.349, 9.465, 6.759], [3.372, 2.211, 10.203], [0.039, 8.036, 9.299]]}}, "run_times": ["melt and quench on the learned potential PET-MAD-S 1.6 (with VASP's single points, to correct its pressure), 6 runs (96 to 104 atoms): 5,811 to 6,595 s each on 4 vCPUs (AMD EPYC).", "r²SCAN+rVV10 relaxation in VASP, 6 runs (96 to 104 atoms): 240 to 811 s each on 16 vCPUs (AMD EPYC, Intel Xeon).", "r²SCAN response to a field in VASP, 4 runs (96 to 104 atoms): 890 to 1,945 s each on 16 vCPUs (AMD EPYC, Intel Xeon).", "r²SCAN+rVV10 force constants in VASP, 4 runs (96 to 104 atoms): 564 to 722 s each on 16 vCPUs (AMD EPYC).", "r²SCAN+rVV10 elastic constants in VASP, 6 runs (96 to 104 atoms): 744 to 1,269 s each on 16 vCPUs (AMD EPYC).", "HSE06 levels in VASP, 4 runs (96 to 104 atoms): 158 to 238 s each on 16 vCPUs (AMD EPYC).", "r²SCAN+U levels in VASP, 4 runs (96 to 104 atoms): 127 to 209 s each on 4 vCPUs (AMD EPYC, Intel Xeon).", "r²SCAN+U optical spectrum in VASP, 4 runs (96 to 104 atoms): 385 to 694 s each on 16 vCPUs (AMD EPYC, Intel Xeon)."]}